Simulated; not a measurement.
{"formula": "BaIr2GeP", "space_group": "I4mm", "property": "Mössbauer parameters", "of": {"nucleus": "193Ir"}, "method": {"name": "r²SCAN", "program": "dft", "known_error": "These runs use's own PAW data, which differ from the ground state's."}, "notes": ["Spin–orbit coupling is left out, which can move the gradients at and beside Ir. In our tests it moved some heavy elements' by next to nothing, and Bi's in Bi₂Se₃ by over half."], "structure": {"cell": {"a": 4.036, "c": 12.884}, "sites": [["Ba", "2a", 0, 0, 0], ["Ir", "4b", 0, 0.5, 0.2365], ["Ge", "2a", 0, 0, 0.3484], ["P", "2a", 0, 0, 0.6475]], "relaxed_in": "r²SCAN", "starting_structure": "a calculated one from the Open Quantum Materials Database"}, "values": {"sites": {"Ir": {"isomer_shift_mm_per_s": -0.46, "quadrupole_splitting_mm_per_s": 1.88, "Vzz_1e21_V_per_m2": 11.9, "asymmetry": 0.41, "Vzz_axis": "along c"}}}, "ground_state": {"method": "r²SCAN", "program": "dft", "energy_above_hull_meV_per_atom": 0, "magnetic_order": "none"}, "notes_on_the_results": {"notes": ["The parameters are for atoms at rest. Velocities are for the γ ray of 73 keV. The splitting has the sign of eQVzz, for the ground level's tabulated quadrupole moment Q of +751 mb (Stone, IAEA, INDC(NDS)-0833, 2021).", "By Löwdin's projections in the DFT code, Ir's d orbitals hold 8.07 electrons, and dxy + dx²−y² − (dxz + dyz)/2 − dz² is −0.22, with z along the axis of Vzz. These counts move charge from anions to cations, so they compare only between sites with like neighbours, and to about 0.03 electron. A positive imbalance makes Vzz more positive, but uneven p orbitals, which aren't counted, often outweigh it.", "The isomer shift is against Ir metal, from the density at the nucleus by a straight line that is fitted to the measured shifts of 7 sites. So few sites make the known error itself unsure, and five of them are complex ions, which we calculated in salts of our own choice."]}, "run_times": {"this_property": ["r²SCAN single point with electric field gradients (5 atoms, 4,000 k-points): 61 s on 4 vCPUs (Intel Xeon).", "r²SCAN single point with electric field gradients on a coarser k-mesh as a check (5 atoms, 1,944 k-points): 29 s on 4 vCPUs (Intel Xeon).", "r²SCAN single point (5 atoms, 864 k-points): 22 s on 4 vCPUs (AMD EPYC).", "Together these used 7.5 vCPU-minutes."]}}